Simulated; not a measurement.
{"formula": "GdErH2I4", "space_group": "P-6m2", "property": "band gap", "method": {"name": "HSE06, without phonons or spin–orbit coupling", "program": "our DFT code", "known_error": "In our tests on six semiconductors with 4f electrons in the core, HSE06's gap was narrower than the measured one, mostly an edge of absorption, by 0.35 eV on average and by up to 0.6."}, "notes": ["Whether the gap is direct is judged in the zone of the magnetic cell, which is 4 times as large as the crystal's primitive cell and folds its bands.", "Spin–orbit coupling, which is left out, may narrow this gap.", "In our tests on 207 iodides, it took 0.2 eV off the gap in the median, and up to 0.5.", "Real 4f levels can lie within the gap, and absorb light below it.", "HSE06 with spin–orbit coupling isn't set up here for magnets.", "The remaining notes are on the crystal's structure and ground state.", "Er is calculated as trivalent, with its 4f electrons held in the core, so their moment and levels are left out. Its PAW file is pslibrary's, regenerated with an added f projector that was set by agreement with VASP.", "r²SCAN+rVV10 can choose the wrong magnetic order, or give one to a crystal that really has none."], "structure": {"cell": {"a": 3.978, "c": 15.422}, "sites": [["Gd", "1a", 0, 0, 0], ["Er", "1b", 0, 0, 0.5], ["H", "1c", "1/3", "2/3", 0], ["H", "1f", "2/3", "1/3", 0.5], ["I", "2h", "1/3", "2/3", 0.3653], ["I", "2i", "2/3", "1/3", 0.1385]], "relaxed_in": "r²SCAN+rVV10", "starting_structure": "a calculated one from the Open Quantum Materials Database"}, "values": {"band_gap_eV": 3.65, "gap_type": "indirect", "least_direct_gap_eV": 3.82, "band_gap_with_spin_orbit_eV": null}, "ground_state": {"method": "r²SCAN+rVV10", "program": "our DFT code", "energy_above_hull_meV_per_atom": 1, "band_gap_eV": 2.67, "magnetic_order_without_the_4f_moments_of_Er": "antiferromagnetic"}, "run_times": {"this_property": ["Our DFT code, HSE06 single point with band energies (32 atoms, 9 k-points, bands at 6 k-points, spin-polarised): 16 min on 32 vCPUs (Intel Xeon)."]}}